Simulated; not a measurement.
{"formula": "RbTi2Cl8", "space_group": "P-1", "property": "plasma frequency and Fermi velocity", "method": {"name": "r²SCAN+U+rVV10 (U = 1.4 eV on Ti)", "program": "The DFT code and BoltzTraP2 26.3.1", "known_error": "In our tests on 28 metals, its plasma frequencies missed the measured ones by 13% in the median and were mostly too high, most of all in the magnets Fe and FeSn, at 1.7 and 2.6 times the measured."}, "notes": ["BoltzTraP2 interpolated the bands from 946 irreducible k-points. The sums over the Fermi surface are at 300 K, without spin–orbit coupling. The plasma frequency is Drude's, unscreened. All electrons are taken to have one mean free path λ, which isn't calculated. Correlations that make electrons heavier are left out.", "These figures depend on the U, and this method can leave a real Mott insulator metallic.", "These are the figures of the magnetic order that is given, and can change much with that order.", "The remaining notes are on the crystal's structure and ground state.", "r²SCAN+U+rVV10 can choose the wrong magnetic order, or give one to a crystal that really has none.", "A U can give moments to a compound with one d electron that really has none, as it does the metal SrVO₃, and VO₂, whose ions really pair.", "With a U, an order of the d orbitals can distort a crystal far more than it really does."], "caution": "Some of these results are doubtful; see the notes after them.", "values": {"plasma_frequency_eV": 0.25, "rms_fermi_velocity_1e5_m_per_s": 0.22, "resistivity_times_mean_free_path_1e-16_ohm_m2": 197, "lowest_plasma_frequency_eV": 0.16, "highest_plasma_frequency_eV": 0.32, "resistivity_times_mean_free_path_along_best_axis_1e-16_ohm_m2": 125, "resistivity_times_mean_free_path_along_worst_axis_1e-16_ohm_m2": 408, "spin_polarisation_of_current_percent": 100}, "structure": {"cell": {"a": 6.37, "b": 6.408, "c": 8.863, "alpha": 90.15, "beta": 90.91, "gamma": 119.12}, "sites": [["Rb", "1a", 0, 0, 0], ["Ti", "2i", 0.3361, 0.6698, 0.2602], ["Cl", "2i", 0.0045, 0.6767, 0.3254], ["Cl", "2i", 0.317, 0.3261, 0.3245], ["Cl", "2i", 0.3266, 0.0044, 0.6734], ["Cl", "2i", 0.3355, 0.6713, 0.0062]], "relaxed_in": "r²SCAN+U+rVV10 (U = 1.4 eV on Ti)", "starting_structure": "a calculated one from the Alexandria database"}, "ground_state": {"method": "r²SCAN+U+rVV10", "program": "dft", "energy_above_hull_meV_per_atom": 127, "magnetic_order": "ferromagnetic", "kind_of_order_is_decided_in_this_method": false}, "notes_on_the_results": {"notes": ["The plasma frequency is 0.32 eV at 16° from [110], 0.23 at 6° from [011] and 0.16 along [1−11], with a root mean square of 0.25.", "The resistivity times λ is 125 × 10⁻¹⁶ Ω m² at 15° from [110], 211 at 6° from [011] and 408 along [1−11], with a harmonic mean of 197.", "The mean plasma frequency is 0.25 eV for the majority spin and 0.00 eV for the minority spin, which add in squares. In these sums the two spins have 1.34 and 0.00 states per eV and atom. With one relaxation time, the current's spin polarisation is 100%, in favour of the majority spin.", "A plasma frequency under 0.2 eV may be mostly the k-mesh's noise.", "The remaining notes are on the crystal's structure and ground state.", "The crystal's relaxation moved far from the starting structure.", "The crystal's relaxation began in space group P-3m1 with 11 atoms in the primitive cell, and didn't keep that symmetry.", "The magnetic order is undecided, since the lowest states are too close to rank with confidence.", "The ground state's Fermi level lies less than 0.1 eV above a gap of about 2.9 eV, with 1 electron between them for every 11 atoms, and about 0.1 eV below a gap of about 0.8 eV, with 1 hole between them for every 11 atoms.", "The crystal comes out as a metal with its U, which suits insulators: a U favours moments, and an order of charges or orbitals that would open a gap can be missed."]}, "run_times": {"this_property": ["r²SCAN+U+rVV10 single point with band energies, 5 runs (11 atoms, 384 k-points, spin-polarised): from 59 s (bands at 364 k-points) to 2.0 min (bands at 946 k-points) on 16 vCPUs (Intel Xeon), summing to 6.8 min.", "BoltzTraP2, band interpolation and Boltzmann transport, 3 runs (11 atoms, 2 bands): from 2 s (127 irreducible k-points) to 4 s (946 irreducible k-points) on 4 vCPUs (AMD EPYC), summing to 9 s.", "Together these used 1.8 vCPU-hours."]}}